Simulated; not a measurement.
{"formula": "Tl3Sc(AsO4)2", "space_group": "P-3m1", "property": "Bader charges", "method": {"name": "r²SCAN, with Bader's analysis of the density", "program": "our DFT code", "known_error": "In our tests on over 100 crystals, our DFT code's and VASP's mean charges of an element differed by 0.01 e in the median, and by about 0.3 e at most, in perchlorates, where our DFT code's match a calculation with all the electrons."}, "notes": ["A Bader charge is not an oxidation state: in a salt it's usually smaller, and in an alloy it also counts how the atoms share the space.", "Our own script averages the atoms' charges, and gives any maximum of the density on a bond between two like atoms of a non-metal or metalloid to those atoms.", "The values leave out spin–orbit coupling.", "The remaining notes are on the crystal's structure and ground state.", "The gap in r²SCAN is typically 20 to 30% too narrow, by our tests.", "With spin–orbit coupling a gap in r²SCAN is usually too narrow, so it needn't be nearer the real one than the gap without."], "structure": {"cell": {"a": 5.726, "c": 8.002}, "sites": [["Tl", "1a", 0, 0, 0], ["Tl", "2d", "1/3", "2/3", 0.2496], ["Sc", "1b", 0, 0, 0.5], ["As", "2d", "1/3", "2/3", 0.7228], ["O", "2d", "1/3", "2/3", 0.9307], ["O", "6i", 0.1718, 0.8282, 0.653]], "relaxed_in": "r²SCAN", "starting_structure": "a calculated one from the Alexandria database"}, "values": {"mean_charges_e": {"Tl": 0.8, "Sc": 2.21, "As": 2.82, "O": -1.28}, "mean_basin_volumes_Å3": {"Tl": 27.3, "Sc": 8.4, "As": 7.3, "O": 15.3}}, "ground_state": {"method": "r²SCAN", "program": "our DFT code", "energy_above_hull_meV_per_atom": 28, "magnetic_order": "none"}, "run_times": {"this_property": ["Our DFT code, r²SCAN single point with Bader charges (14 atoms, 240 k-points): 28 s on 4 vCPUs (Intel Xeon)."]}}